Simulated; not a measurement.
{"formula": "YbFe6Ga6", "space_group": "Immm", "property": "magnetic moments under pressure", "method": {"name": "r²SCAN, from cells of slightly less and more volume with the shape and atoms relaxed, at 0 K", "program": "dft", "known_error": "In our tests of r²SCAN on three strongly magnetic metals, the net moment's fall with pressure was within 12% of the measured one in two of them, but three times too small in YFe₂, and in 29 crystals whose d ln m/d ln V was 1 or more, another meta-GGA found no magnetic order in half, and typically differed by a factor of two in the rest."}, "notes": ["The values leave out spin–orbit coupling.", "The remaining notes are on the crystal's structure and ground state.", "r²SCAN binds trivalent Yb too weakly, by about 0.6 eV for each Yb atom beyond its usual error, and divalent YbCl₂ by 0.4, in our tests against measurement. It also puts Yb's filled 4f levels too high, which narrows the gap of a compound of divalent Yb or closes it. r²SCAN puts the magnetic metals Cr, Fe and Co too low in energy beside many of their compounds, so one that has been made can seem unstable, most of all where that element is among its competing phases.", "r²SCAN can give a metal moments that are too large, or that the real one lacks, and can choose the wrong order."], "caution": "The crystal's structure or ground state is in some doubt; see the notes after the results.", "structure": {"cell": {"a": 4.995, "b": 8.524, "c": 8.593}, "sites": [["Yb", "2a", 0, 0, 0], ["Fe", "4h", 0, 0.2559, 0.5], ["Fe", "8k", 0.25, 0.25, 0.25], ["Ga", "4g", 0, 0.3299, 0], ["Ga", "4i", 0, 0, 0.3436], ["Ga", "4j", 0.5, 0, 0.1831]], "relaxed_in": "r²SCAN", "starting_structure": "a calculated one from the Materials Project"}, "values": {"log_moment_slope_with_log_volume": 1.2, "hydrostatic_bulk_modulus_GPa": 120}, "ground_state": {"method": "r²SCAN", "program": "dft", "energy_above_hull_meV_per_atom": 3, "magnetic_order": "ferromagnetic"}, "notes_on_the_results": {"notes": ["With 2% less and more volume (steps of 0.02 in ln V), and the shape and atoms relaxed, in the same magnetic order, the pressure changes by +2.57 and −2.24 GPa, which is a bulk modulus of 120 GPa. Each 1% of volume changes a by 0.32%, b by 0.37% and c by 0.32%.", "The integral of the spin density's size, which is 1.25 μB per atom, changes by −2.32% when squeezed and by +2.47% when stretched, so d ln m/d ln V is 1.20. The net moment changes by −0.148 and +0.228 μB per formula unit.", "The remaining notes are on the crystal's structure and ground state.", "Spin–orbit coupling takes the ground state's density of states at the Fermi level from 0.50 to 0.83 per eV per atom. So large a change may come from a sharp peak, and is then unreliable."]}, "run_times": {"this_property": ["r²SCAN relaxation in a fixed cell, 6 runs (13 atoms, 500 k-points, spin-polarised): from 2.6 min (2 steps) to 7.8 min (1 step) on 16 vCPUs (AMD EPYC), summing to 28 min.", "r²SCAN relaxation in a fixed cell, with its SCF unconverged (13 atoms, 500 k-points, spin-polarised): 3.6 min on 16 vCPUs (AMD EPYC).", "Together these used 8.5 vCPU-hours."]}}